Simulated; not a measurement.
{"formula": "Ba2YTaO6", "space_group": "I4/m", "property": "Seebeck coefficient against doping and temperature", "of": {"carriers": "electrons"}, "method": {"name": "Boltzmann equation at a constant relaxation time, on r²SCAN's bands with spin–orbit coupling", "program": "The DFT code and BoltzTraP2 26.3.1", "known_error": "In our only tests with gaps over 1 eV in r²SCAN, on three oxides and TiCoSb, whose gaps reach 2.2 eV, it fell short of all 14 measured coefficients, typically by a third."}, "notes": ["BoltzTraP2 interpolated the bands from 297 k-points that symmetry leaves distinct, and misses further points near the edges by about 1 meV.", "Each mass is that of one parabolic band with as many electrons and the same conductivity or Seebeck coefficient.", "The values without an axis are for grains of all orientations side by side.", "While one sign of carrier conducts, the coefficient depends on how the relaxation time changes with energy, and not on its length. The second set of values has scattering in proportion to the density of states, which in doped crystals missed measurements by more, nearly always falling short, and sometimes had the wrong sign.", "Doping only moves the Fermi level in the static crystal's bands, which is crude at 10²¹ per cm³. Phonon drag and polarons are left out, and whether the crystal can be so doped or so heated isn't calculated.", "The remaining notes are on the crystal's structure and ground state.", "In a wide-gap oxide of Ti, V, Nb, Ta, Mo or W, the gap in r²SCAN is typically 0 to 15% below the measured edge of absorption, by our tests."], "caution": "Some of these results are doubtful; see the notes after them.", "structure": {"cell": {"a": 5.965, "c": 8.48}, "sites": [["Ba", "4d", 0, 0.5, 0.25], ["Y", "2a", 0, 0, 0], ["Ta", "2b", 0, 0, 0.5], ["O", "4e", 0, 0, 0.2645], ["O", "8h", 0.2394, 0.29, 0]], "relaxed_in": "r²SCAN", "starting_structure": "a calculated one from the Materials Project"}, "values": {"net_doping_per_cm3": [1e+18, 1e+19, 1e+20, 1e+21], "seebeck_coefficient_microvolt_per_K": {"300 K": [-557, -364, -196, -77], "600 K": [-688, -490, -298, -130], "900 K": [-745, -547, -351, -166]}, "seebeck_coefficient_with_scattering_by_density_of_states_microvolt_per_K": {"300 K": [-437, -248, -104, -49], "600 K": [-582, -386, -206, -91], "900 K": [-665, -468, -277, -126]}, "seebeck_coefficient_by_axis_microvolt_per_K": {"a": {"300 K": [-568, -374, -203, -81], "600 K": [-697, -499, -306, -135], "900 K": [-753, -555, -359, -172]}, "c": {"300 K": [-545, -351, -186, -70], "600 K": [-675, -478, -287, -121], "900 K": [-734, -536, -340, -157]}}, "conductivity_over_relaxation_time_1e18_per_ohm_m_s": {"300 K": [0.035, 0.35, 3.5, 34], "600 K": [0.034, 0.34, 3.4, 33], "900 K": [0.033, 0.33, 3.3, 32]}, "conductivity_over_relaxation_time_by_axis_1e18_per_ohm_m_s": {"a": {"300 K": [0.027, 0.27, 2.8, 30], "600 K": [0.029, 0.29, 2.9, 30], "900 K": [0.03, 0.3, 3.0, 30]}, "c": {"300 K": [0.05, 0.5, 4.7, 42], "600 K": [0.045, 0.44, 4.4, 40], "900 K": [0.041, 0.41, 4.0, 38]}}, "fermi_level_above_the_conduction_band_bottom_eV": {"300 K": [-0.09, -0.02, 0.05, 0.19], "600 K": [-0.25, -0.13, 0.0, 0.17], "900 K": [-0.44, -0.26, -0.08, 0.14]}, "conductivity_mass_in_electron_masses": {"300 K": [0.8, 0.81, 0.81, 0.82], "600 K": [0.82, 0.82, 0.82, 0.84], "900 K": [0.85, 0.85, 0.85, 0.87]}, "seebeck_mass_in_electron_masses": {"300 K": [1.6, 1.7, 2.0, 2.7], "600 K": [2.2, 2.3, 2.3, 2.5], "900 K": [2.3, 2.3, 2.4, 2.4]}, "highest_power_factor_over_relaxation_time_1e10_W_per_m_K2_s": {"300 K": 21, "600 K": 56, "900 K": 89}, "doping_at_that_power_factor_per_cm3": {"300 K": 7e+20, "600 K": 9e+20, "900 K": 1e+21}, "seebeck_coefficient_at_that_power_factor_microvolt_per_K": {"300 K": -95, "600 K": -137, "900 K": -166}, "with_a_coefficient_of_at_least_100_microvolt_per_K": {"highest_power_factor_over_relaxation_time_1e10_W_per_m_K2_s": {"300 K": 21}, "doping_at_that_power_factor_per_cm3": {"300 K": 6e+20}, "seebeck_coefficient_at_that_power_factor_microvolt_per_K": {"300 K": -102}}, "gap_of_these_bands_eV": 4.02}, "ground_state": {"method": "r²SCAN", "program": "dft", "energy_above_hull_meV_per_atom": 0, "magnetic_order": "none"}, "notes_on_the_results": {"notes": ["The bands have a gap of 4.02 eV, against a gap of 4.09 eV without spin–orbit coupling.", "Within 0.3 eV of their bottom, the conduction bands have minima at Γ (one valley), at Γ (one valley, 0.03 eV higher) and at Γ (one valley, 0.26 eV higher).", "The highest power factor is sought among the dopings of 10¹⁷ to 10²¹ per cm³ that give the coefficient the carriers' own sign, and leave the Fermi level within 0.5 eV of the gap. At 900 K it is still rising at one of those limits. At 300 K its coefficient is under 100 μV/K in size, so the carriers' own conduction of heat would leave a poor thermoelectric."]}, "run_times": {"this_property": ["r²SCAN+SOC single point with band energies, 3 runs (10 atoms, 4×4×4 k-mesh): from 10 s (bands at 39 k-points) to 41 s (bands at 196 k-points) on 16 vCPUs (AMD EPYC), summing to 69 s.", "BoltzTraP2, band interpolation and Boltzmann transport (10 atoms, 13 bands, 297 irreducible k-points): 7 s on 4 vCPUs (AMD EPYC).", "BoltzTraP2, band interpolation and search for valleys (10 atoms, 13 bands, 297 irreducible k-points): 3 s on 4 vCPUs (AMD EPYC).", "Together these used 19 vCPU-minutes."]}}